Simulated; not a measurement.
{"formula": "VPd2Au6", "space_group": "C2/m", "property": "electric field gradients and quadrupole couplings", "method": {"name": "r²SCAN", "program": "our DFT code", "known_error": "These runs use our DFT code's usual PAW data, as the ground state did."}, "notes": ["The gradients are for atoms at rest. Vzz is the tensor's principal value of largest size. A coupling is the size of eQVzz/h, for the isotope's tabulated quadrupole moment Q (Stone, IAEA, INDC(NDS)-0833, 2021). A site's number counts its element's sites in the structure's order.", "Spin–orbit coupling is left out, which can move the gradients at and beside Au. In our tests it moved some heavy elements' by next to nothing, and Bi's in Bi₂Se₃ by over half.", "The gradients are those of the magnetic state, whose order, uneven filling of the orbitals or slight distortion can give a site a gradient or an asymmetry that the structure's symmetry forbids. Where it makes a site's atoms differ, the largest is given. An NQR line leaves out the hyperfine field of that order, which would split it.", "The remaining notes are on the crystal's structure and ground state.", "r²SCAN can give a metal moments that are too large, or that the real one lacks, and can choose the wrong order."], "caution": "Some of these results are doubtful; see the notes after them.", "values": {"sites": {"V": {"Vzz_1e21_V_per_m2": 1.6, "asymmetry": 0.61, "isotope": "51V", "quadrupole_coupling_size_MHz": 2.02, "highest_NQR_line_MHz": 0.415}, "Pd": {"Vzz_1e21_V_per_m2": -2.76, "asymmetry": 0.2, "isotope": "105Pd", "quadrupole_coupling_size_MHz": 44.1, "highest_NQR_line_MHz": 13.1}, "Au1": {"Vzz_1e21_V_per_m2": 4.13, "asymmetry": 0.43, "Vzz_axis": "along its bonds to Au and V", "isotope": "197Au", "quadrupole_coupling_size_MHz": 54.6, "highest_NQR_line_MHz": 28.1}, "Au2": {"Vzz_1e21_V_per_m2": -3.19, "asymmetry": 0.6, "Vzz_axis": "along b", "isotope": "197Au", "quadrupole_coupling_size_MHz": 42.2, "highest_NQR_line_MHz": 22.4}, "Au3": {"Vzz_1e21_V_per_m2": -10.7, "asymmetry": 0.54, "Vzz_axis": "at 90° to its shortest bond (to V)", "isotope": "197Au", "quadrupole_coupling_size_MHz": 141, "highest_NQR_line_MHz": 74.1}}}, "structure": {"cell": {"a": 12.267, "b": 3.976, "c": 6.479, "beta": 108.51}, "sites": [["V", "2a", 0, 0, 0], ["Pd", "4i", 0.4467, 0, 0.673], ["Au", "4i", 0.108, 0, 0.6705], ["Au", "4i", 0.2202, 0, 0.3336], ["Au", "4i", 0.3395, 0, 0.9964]], "relaxed_in": "r²SCAN", "starting_structure": "a calculated one from the Alexandria database"}, "ground_state": {"method": "r²SCAN", "program": "our DFT code", "energy_above_hull_meV_per_atom": 4, "magnetic_order": "antiferromagnetic"}, "notes_on_the_results": {"notes": ["At Au2, a coarser mesh of k-points changes the gradient by 6%.", "By Löwdin's projections in our DFT code, Au1's d orbitals hold 9.74 electrons, and dxy + dx²−y² − (dxz + dyz)/2 − dz² is +0.03, with z along the axis of Vzz; Au2's d orbitals hold 9.74 electrons, and dxy + dx²−y² − (dxz + dyz)/2 − dz² is 0.00, with z along the axis of Vzz; Au3's d orbitals hold 9.73 electrons, and dxy + dx²−y² − (dxz + dyz)/2 − dz² is −0.01, with z along the axis of Vzz. These counts move charge from anions to cations, so they compare only between sites with like neighbours, and to about 0.03 electron. A positive imbalance makes Vzz more positive, but uneven p orbitals, which aren't counted, often outweigh it.", "The gradient at Pd is what is left of large parts that cancel. In our repeats of gradients over 0.3 × 10²¹ V/m² that passed our other checks, our DFT code's and VASP's sizes differed by over a quarter at 3 of 36 sites of Pd.", "The gradient at Au1, Au2 and Au3 is less sure than the known error says. Those of linear gold(I) were 11 to 38% too small, and those of square-planar gold(III) up to 1.9 mm/s off, most of all where the measured one is near zero.", "At V and Pd, a coarser mesh of k-points may change the gradient by up to a quarter, or by 0.04 × 10²¹ V/m² where it is small."]}, "run_times": {"this_property": ["Our DFT code, r²SCAN single point with electric field gradients (18 atoms, 720 k-points, spin-polarised): 7.3 min on 60 vCPUs (Intel Xeon).", "Our DFT code, r²SCAN single point with electric field gradients on a coarser k-mesh as a check (18 atoms, 336 k-points, spin-polarised): 8.2 min on 16 vCPUs (Intel Xeon).", "Our DFT code, r²SCAN single point (18 atoms, 336 k-points, spin-polarised): 4.5 min on 16 vCPUs (AMD EPYC).", "Together these used 11 vCPU-hours."]}}